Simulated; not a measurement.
{"material": "amorphous Hf₄₈Al₂₅La₁₆Ti₁₁ oxide", "nominal_atomic_percent": {"Al": 8.94, "Hf": 17.17, "La": 5.72, "O": 64.22, "Ti": 3.94}, "how_its_cells_were_made": "The learned potential PET-MAD-S 1.6 cooled 6 melts of about 99 atoms (starting temperature 4100 to 4500 K) at 90 to 99 K/ps, with its pressure corrected to DFT's, to 45% of their starting temperature, and then to 300 K in a few ps. VASP, in r²SCAN+rVV10 without spin, then relaxed each glass's atoms and volume at 0 K. Springs kept the hot anions from pairing. So fast a quench leaves more disorder than a real glass has, and the composition may really crystallise or unmix.", "cell": "Number 2 of 6. One cell's values scatter about the glass's.", "atoms_in_the_cell": {"Al": 8, "Hf": 17, "La": 6, "O": 63, "Ti": 4}, "structure": {"method": "A learned potential's quench, last relaxed in r²SCAN+rVV10 by our DFT code.", "cubic_cell_side_angstrom": 10.919, "positions_angstrom": {"Al": [[9.21, 3.14, 1.19], [5.87, 6.69, 2.18], [2.18, 1.15, 6.58], [3.47, 5.92, 0.94], [9.41, 5.51, 10.64], [4.43, 1.4, 0.55], [5.27, 3.56, 2.27], [5.83, 2.09, 5.12]], "Hf": [[0.96, 7.84, 1.96], [2.75, 0.12, 9.25], [0.63, 4.25, 2.13], [9.11, 9.79, 3.89], [6.91, 5.57, 8.17], [0.26, 7.87, 6.7], [9.14, 6.6, 2.84], [1.39, 5.9, 9.81], [6.69, 7.82, 5.28], [10.81, 1.67, 4.51], [3.2, 2.22, 4.03], [7.6, 2.28, 7.56], [7.79, 10.79, 0.32], [9.67, 10.87, 7.02], [3.61, 9.08, 0.91], [10.82, 8.88, 9.88], [6.06, 10.76, 3.09]], "La": [[0.64, 0.4, 1.13], [3.12, 9.53, 4.67], [5.71, 10.43, 8.07], [4.04, 3.34, 8.06], [3.73, 7.26, 7.92], [0.18, 3.31, 7.89]], "O": [[5.7, 7.04, 3.85], [1.56, 8.79, 0.25], [1.78, 9.46, 2.71], [2.97, 7.29, 1.89], [5.48, 2.98, 0.49], [1.36, 3.0, 3.49], [8.54, 7.77, 4.36], [8.55, 5.13, 4.17], [7.55, 6.79, 1.54], [9.99, 9.07, 8.04], [9.17, 0.65, 5.14], [9.56, 2.84, 3.04], [9.44, 1.68, 8.13], [4.66, 0.73, 4.49], [2.98, 2.66, 6.01], [8.21, 1.75, 0.84], [5.33, 7.77, 0.84], [8.17, 6.44, 9.76], [10.16, 3.45, 5.59], [9.66, 10.07, 0.09], [5.07, 5.37, 7.42], [8.38, 3.95, 10.65], [10.41, 9.34, 5.54], [10.5, 0.25, 3.1], [3.92, 9.36, 9.65], [2.07, 1.87, 8.31], [7.12, 1.17, 9.52], [1.95, 0.71, 4.68], [9.66, 4.94, 1.48], [7.01, 9.73, 4.59], [6.89, 1.61, 3.7], [3.85, 2.29, 2.06], [7.11, 9.29, 10.02], [7.06, 3.87, 2.39], [6.48, 3.58, 8.83], [3.12, 10.67, 7.21], [2.11, 4.87, 8.31], [2.11, 7.92, 6.08], [4.32, 1.39, 9.65], [4.83, 5.26, 1.81], [0.03, 2.73, 0.89], [1.1, 7.55, 8.62], [7.33, 3.13, 5.63], [5.26, 8.56, 6.54], [7.71, 0.08, 7.19], [8.58, 4.25, 7.63], [5.64, 1.75, 6.89], [10.68, 4.76, 9.67], [0.33, 6.12, 2.99], [7.6, 6.4, 6.5], [10.04, 8.45, 2.52], [1.97, 4.95, 0.85], [10.65, 7.01, 0.08], [5.87, 7.09, 9.14], [0.83, 10.64, 9.54], [3.0, 0.19, 0.54], [3.35, 6.41, 10.2], [0.4, 1.13, 6.48], [4.93, 3.36, 4.12], [10.46, 6.08, 6.38], [7.84, 10.14, 2.22], [5.77, 0.28, 1.03], [4.48, 9.57, 2.71]], "Ti": [[7.01, 2.75, 10.49], [9.11, 4.97, 5.96], [6.83, 7.6, 10.54], [7.94, 3.25, 3.79]]}}, "density": {"method": "The volume that VASP's r²SCAN+rVV10 gave after the learned potential's quench.", "known_error": "It was 4% from the measured density (root mean square) in 45 oxide glasses and dense films.", "g_per_cm3": 6.74}, "thermal_conductivity": {"method": "Calculated by the harmonic theory of Allen and Feldman, in r²SCAN+rVV10 without spin, by our plane-wave PAW DFT code. That relaxed the cell's atoms again at its volume, to 0.003 eV/Å, and found its force constants by perturbation theory, at 500 eV and Γ. They were interpolated to 4×4×4 wavevectors, with the long-ranged forces of the Born charges. A mode's diffusivity sums its couplings to the others by the heat flux, and we gave that sum's delta function a Gaussian's standard deviation of 1.2 meV, which is four spacings of the lower half of the modes. The modes have Bose–Einstein statistics, and the structure is frozen at every temperature. Anharmonicity, the long free paths of sound waves, any electrons' heat and a film's interfaces are left out.", "known_error": "It usually reads low, and it failed its check on films. For about 55 bulk oxide glasses at room temperature, it gave a median 0.8 of the measured value, and 0.65 to 1.1 for eight in ten. About a quarter of those were measured as diffusivities, which we multiplied by our own heat capacities. For 19 oxide and nitride films the median was 0.8 too, but that range was 0.5 to 1.6, and it predicted the changes between one laboratory's films no better than assuming none. In–Zn and In–Ga–Zn oxides read 0.45 to 0.75, and no oxide of Hf or Zr could be checked. Other temperatures are nearly unchecked, and the cold values can be much lower still, as Si₃N₄'s was at 100 K.", "at_300_k_w_per_m_k": 0.753, "along_x_y_and_z_at_300_k_w_per_m_k": [0.803, 0.715, 0.74], "by_temperature_w_per_m_k": {"100 K": 0.356, "150 K": 0.497, "200 K": 0.609, "250 K": 0.692, "300 K": 0.753, "400 K": 0.83, "500 K": 0.874, "600 K": 0.9}}, "dielectric_response": {"method": "Perturbation theory in r²SCAN+rVV10 by our DFT code, on a shifted 2×2×2 mesh, with the ions' part from the harmonic modes at Γ. One soft mode can dominate that part in a cell.", "known_error": "These weren't themselves checked against measurements. In 356 oxide cells both constants were a median 2% above those of a method in VASP, whose static constant erred by about 25% against measured oxides. That one was 1.6 to 1.8 times too high for five of nine films with much La or Zr, and only 0.4 to 0.6 of the four highest measured constants, those of Nb₂O₅, SrTa₂O₆, LaLuO₃ and a bismuth borate.", "electronic_dielectric_constant": 3.91, "static_dielectric_constant": 16.2, "mean_born_charges_e": {"Al": 2.93, "Hf": 4.78, "La": 4.23, "O": -2.35, "Ti": 4.45}}, "run_times": ["r²SCAN+rVV10 relaxation, perturbation theory with a field and Allen–Feldman sums in our DFT code (98 atoms): 779 s on 16 vCPUs (AMD EPYC)."]}